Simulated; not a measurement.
{"formula": "Ba2PmInS5", "space_group": "Cmc2_1", "property": "band gap", "method": {"name": "HSE06, without phonons or spin–orbit coupling", "program": "our DFT code", "known_error": "In our tests on six semiconductors with 4f electrons in the core, HSE06's gap was narrower than the measured one, mostly an edge of absorption, by 0.35 eV on average and by up to 0.6."}, "notes": ["Real 4f levels can lie within the gap, and absorb light below it.", "The gap with spin–orbit coupling isn't calculated, since our PAW files with 4f electrons in the core are only scalar-relativistic.", "Spin–orbit coupling, which is left out, may narrow this gap.", "The remaining notes are on the crystal's structure and ground state.", "Pm is calculated as trivalent, with its 4f electrons held in the core, so their moment and levels are left out. Its PAW file is pslibrary's, regenerated with an added f projector that was set by agreement with VASP."], "structure": {"cell": {"a": 4.171, "b": 18.103, "c": 12.892}, "sites": [["Ba", "4a", 0, 0.1135, 0], ["Ba", "4a", 0, 0.1324, 0.3705], ["Pm", "4a", 0, 0.2126, 0.6657], ["In", "4a", 0, 0.4532, 0.2415], ["S", "4a", 0, 0.0483, 0.6342], ["S", "4a", 0, 0.2889, 0.0229], ["S", "4a", 0, 0.3179, 0.3129], ["S", "4a", 0, 0.3614, 0.6826], ["S", "4a", 0, 0.494, 0.9128]], "relaxed_in": "r²SCAN+rVV10", "starting_structure": "a calculated one from the Alexandria database"}, "values": {"band_gap_eV": 2.6, "gap_type": "direct", "valence_top_at": "Γ", "conduction_bottom_at": "Γ", "least_direct_gap_eV": 2.6, "band_gap_with_spin_orbit_eV": null}, "ground_state": {"method": "r²SCAN+rVV10", "program": "our DFT code", "energy_above_hull_meV_per_atom": 8, "band_gap_eV": 2.02, "magnetic_order_without_4f_moments": "none"}, "run_times": {"this_property": ["Our DFT code, HSE06 single point with band energies (18 atoms, 20 k-points, bands at 3 k-points): 4.3 min on 16 vCPUs (Intel Xeon)."]}}